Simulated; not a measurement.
{"formula": "AcWO4Br", "space_group": "C2/m", "property": "Bader charges", "method": {"name": "r²SCAN, with Bader's analysis of the density", "program": "our DFT code", "known_error": "In our tests on over 100 crystals, our DFT code's and VASP's mean charges of an element differed by 0.01 e in the median, and by about 0.3 e at most, in perchlorates, where our DFT code's match a calculation with all the electrons."}, "notes": ["Sites are numbered by element in the order of the structure's list, and are given only where an element's atoms differ by 0.05 e or more.", "A Bader charge is not an oxidation state: in a salt it's usually smaller, and in an alloy it also counts how the atoms share the space.", "Our own script averages the atoms' charges, and gives any maximum of the density on a bond between two like atoms of a non-metal or metalloid to those atoms.", "The values leave out spin–orbit coupling.", "The remaining notes are on the crystal's structure and ground state.", "In a wide-gap oxide of Ti, V, Nb, Ta, Mo or W, the gap in r²SCAN is typically 0 to 15% below the measured edge of absorption, by our tests."], "values": {"mean_charges_e": {"Ac": 2.38, "W": 2.98, "O": -1.15, "Br": -0.75}, "charges_of_unlike_sites_e": {"O1": -1.13, "O2": -1.13, "O3": -1.18}, "mean_basin_volumes_Å3": {"Ac": 22.5, "W": 11.8, "O": 18.2, "Br": 40.3}}, "structure": {"cell": {"a": 11.072, "b": 7.759, "c": 7.32, "beta": 105.61}, "sites": [["Ac", "4i", 0.2324, 0, 0.137], ["W", "4i", 0.3661, 0, 0.7422], ["O", "4i", 0.3003, 0, 0.4941], ["O", "4i", 0.4689, 0, 0.2066], ["O", "8j", 0.187, 0.3205, 0.1458], ["Br", "4i", 0.0213, 0, 0.7529]], "relaxed_in": "r²SCAN", "starting_structure": "a calculated one from the Alexandria database"}, "ground_state": {"method": "r²SCAN", "program": "our DFT code", "energy_above_hull_meV_per_atom": 0, "magnetic_order": "none"}, "notes_on_the_results": {"notes": ["The basins leave out 3% of the cell, where the density is under 0.001 electrons per bohr³."]}, "run_times": {"this_property": ["Our DFT code, r²SCAN single point with Bader charges (14 atoms, 144 k-points): 26 s on 16 vCPUs (Intel Xeon)."]}}